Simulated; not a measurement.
{"reaction": "[As(H₂PO₄)(OH)₂] + H₃PO₄ ⇌ [As(H₂PO₄)₂(OH)] + H₂O", "what": "Exchange of hydroxide, oxide or water for H₃PO₄, to give As(III) with 2 × phosphate, at a net charge of 0", "ligand": {"name": "phosphate", "as_a_neutral_molecule": "H₃PO₄", "SMILES_without_its_movable_protons,_and_with_its_donors_numbered": "[O-:1]P([O-:2])([O-:3])=[O:4]"}, "about": "An equilibrium in water at 25 °C and infinite dilution, of the sort that decides what wet etches, cleans and polishes dissolve and keep in solution. A complex here has one central atom, and is given in its lowest form found, with whatever number of bound waters that has. Ions and ligands are crossed to fill series, so many of these species would really precipitate, polymerise or react further, or form too slowly to be seen, and none of that is considered.", "series": ["Exchange of hydroxide, oxide or water for H₃PO₄, to give M(III) with 2 × phosphate, at a net charge of 0", "Exchange of hydroxide, oxide or water for L, with a charge of 0, to give As(III) with 2 × L, at a net charge of 0", "Exchange of hydroxide, oxide or water for H₃PO₄, to give As(III) with n × phosphate, at a net charge of 0", "Exchange of hydroxide, oxide or water for H₃PO₄, to give As(III) with 2 × phosphate, at a net charge of q"], "method": {"solvent": "There are two models of the water, both inside a continuum. The fuller one gives each solute 12 explicit outer waters, beyond any that are bound to its centre. The other has no outer waters. The continuum has no hydrogen bonds, and hydrates small or highly charged ions too weakly, so without outer waters a reaction that neutralises charge is often too favourable by many powers of ten.", "structures": "The learned potential OrbMol-v2, with a cheap continuum and corrections from DFT, searched the number of bound waters, the donors, the protons' places, the shape and the conformation. The lowest forms were then relaxed in B3LYP-D4 by PySCF, in C-PCM water with SMD's radii, with def2-SVP on H to F, def2-TZVP on heavier atoms (less the main groups' f functions), and diffuse functions on N, chalcogens and halogens. They were ranked by their free energy in ωB97M-V, the main method, less 8 kJ/mol for each bound water, which is our estimate of its gain from outer waters. The lowest was given outer waters, as were any close second and any likely form with one or two more bound waters, which may last only among outer ones. The lowest of those was then taken, by that method and the potential's vibrations, or by DFT's own where those were in doubt. It's used in every method. The model with no outer waters uses the form from which that cluster was begun, which needn't be its own lowest. Except under its clusters, a species is described below as it is with no outer waters.", "outer_waters": "The learned potential searched about 250 arrangements of the outer waters on that form, and B3LYP-D4 relaxed the whole of the likeliest cluster in which the solute keeps its protons and ligands. Its vibrations are from one-sided differences of DFT's forces, less the potential's estimate of their anharmonic error. A solute X has the chemical potential of X(H₂O)₁₂, less that of (H₂O)₁₂ at a twelfth of the liquid's concentration. One minimum so stands for the liquid's many arrangements. Bound waters may come off as it relaxes, which leaves more than 12 outer ones, and those further ones are subtracted at water's own chemical potential. The solute's conformation isn't searched again among the waters, so it may keep an inner hydrogen bond that they would really open. A free ligand, or an ion with only water's ligands, usually has the mean of two or three independent searches. Any CCSD(T) value with outer waters is ωB97M-V's, plus what CCSD(T) changes in the reaction without them, in which each proton is for this counted as H₃O⁺ less H₂O. There is none if a species has another form among the waters.", "free_energies": "All methods share the terms for nuclear motion: a rigid rotor with B3LYP-D4's unscaled harmonic vibrations, from differences of its forces, with Grimme's free-rotor entropy for modes under about 100 cm⁻¹. Small imaginary wavenumbers, which waters' nearly free turns often give, count as real. The terms include the spin's multiplicity and the symmetry number, which for a complex and its clusters is that of its donors on the nearest ideal polyhedron, halved if it's chiral and its ligand isn't. A linear complex has the whole molecule's, if that is larger. Other forms, conformers and orbital degeneracy aren't counted. Solutes are at 1 mol/L, and water is the pure liquid.", "energies": "Final energies are single points by PySCF, in the def2-TZVPD basis with density fitting, in SMD's continuum of water at 25 °C, with SMD18's radii for Br and I and at least 2 Å for each metal. Elements past Kr have def2's scalar-relativistic core potentials, and there is no other relativity, no spin–orbit coupling and no counterpoise correction. The second continuum is C-PCM, with 1.2 times the van der Waals radii (1.32 Å for H, and at least 2.4 Å for metals) and no surface tensions. The values in a vacuum are on the same structures. There most ions with two or more negative charges don't bind their last electrons, which only the basis holds in. CCSD(T) is a composite estimate of its basis limit in a vacuum, with ωB97M-V's solvation energy added: Hartree–Fock in quadruple zeta, MP2's correlation extrapolated from triple and quadruple zeta (both by PySCF), and Psi4's DLPNO-CCSD(T) less its local MP2 in triple zeta, with its normal cut-offs, but for a tight one on pairs and looser ones on triples. The bases are jun-cc-pV(n+d)Z for H, B to F and Al to Cl, cc-pwCVnZ for the d block, and aug-cc-pwCVnZ less its highest diffuse shell for the heavier p block, with core potentials from Cu on. The d block's outer cores and the heavier p block's d shells are correlated, and other cores are frozen. On 14 small reactions of ours, the local approximation was 0.014 eV (0.6% of their mean size) from canonical CCSD(T) on average, and at most 0.04 eV (3%), and bound every complex a little too weakly.", "water": "With outer waters, a water molecule's chemical potential is the step from (H₂O)₁₂ to (H₂O)₁₃, by the means of about 16 searches of each. Without them, it's that of one molecule in the continuum, at 55.34 mol/L.", "properties": "Charges, spins and Wiberg's bond orders are of ωB97M-V's orbitals in SMD, in intrinsic atomic orbitals that are built on the free atoms' Hartree–Fock orbitals. The frontier levels are that calculation's too, where the lowest empty one is often a diffuse state, and the dipole is about the centre of mass.", "tests": "Of 464 species that were searched again with twice the starts, 13 came out over 14 kJ/mol lower with outer waters, which is 2.5 powers of ten in a constant, and 13 as much higher. The largest fall was 25 kJ/mol. Of 925 searches of outer waters on ions that had several, 1 ended over 25 kJ/mol above their middle one, or the lower of two. Such a stray is left out, but wouldn't be noticed in a complex with a ligand, which nearly always has only one. In 189 reactions with no outer waters, ωB97M-V/def2-QZVPPD was 2.9 kJ/mol from the main method on average (4.2% of their free energies' mean size). In 189 reactions with no outer waters, ωB97M-V by Psi4 was 0.9 kJ/mol from the main method on average (1.3% of their free energies' mean size).", "runs": "The runs below include those on rival forms, whose warnings needn't apply to the forms that are used."}, "results": [{"model": "with 12 outer waters", "equation": "[As(H₂PO₄)(OH)₂] + H₃PO₄ ⇌ [As(H₂PO₄)₂(OH)] + H₂O", "known_error": "We found too few measured constants of this sort to check it. As a rough guide, this is the check of our binding constants. Against 553 binding constants that were measured, or follow from measured constants, ωB97M-V's values with 12 outer waters were 2.5 powers of ten off on average (50% of their mean size), with a mean error of +1.8.", "scatter": "Independent searches of one solute's outer waters scatter by about 6 kJ/mol, which here is a standard deviation of about 1.5 in the value.", "log₁₀ K of exchange": {"ωB97M-V": -1.9, "PBE0-D3(BJ)": -1.8, "r²SCAN-D4": -2.3, "CCSD(T)": -2.6}, "agreement": "The 4 methods agree in sign, and span 0.8, or 42% of ωB97M-V's value. They share the structures and the model of the water, whose errors aren't in that spread."}, {"model": "with no outer waters", "equation": "[As(H₂PO₄)(OH)₂] + H₃PO₄ ⇌ [As(H₂PO₄)₂(OH)] + H₂O", "known_error": "We found too few measured constants of this sort to check it. As a rough guide, this is the check of our binding constants. Against 553 binding constants that were measured, or follow from measured constants, ωB97M-V's values with no outer waters were 9.3 powers of ten off on average (185% of their mean size), with a mean error of +9.3.", "log₁₀ K of exchange": {"ωB97M-V": 0.5, "PBE0-D3(BJ)": 0.9, "r²SCAN-D4": 0.1, "LC-ωPBE-D3(BJ)": 1.3, "CCSD(T)": -0.1}, "agreement": "The 5 methods differ in sign, and span 1.4. They share the structures and the model of the water, whose errors aren't in that spread.", "in_another_continuum": {"ωB97M-V in C-PCM": 1.3}}], "free_energy's_parts_kJ_per_mol": {"ωB97M-V energy in a vacuum": -122.1, "ωB97M-V SMD solvation": 98.0, "B3LYP-D4 nuclear motion, with spin and symmetry": 21.2, "total with no outer waters": -2.9, "ωB97M-V change to the model with outer waters": 13.8, "total with 12 outer waters": 10.8}, "species": [{"species": "[As(H₂PO₄)(OH)₂]", "spin": "singlet", "coordination_number": 3, "shape": "trigonal pyramidal", "bonds_to_the_centre": [{"donor": "phosphoryl O of H₂PO₄", "B3LYP-D4_lengths_Å": [1.892], "ωB97M-V_bond_orders": [0.65]}, {"donor": "OH", "B3LYP-D4_lengths_Å": [1.813, 1.813], "ωB97M-V_bond_orders": [0.82, 0.82]}], "ωB97M-V_charges_e": {"As": 1.44, "H₂PO₄": -0.68, "OH, on average": -0.38}, "the_ligands'_movable_protons_are_on": {"phosphoryl O": 2}, "most_positive_proton": {"on": "O", "ωB97M-V_charge_e": 0.424, "B3LYP-D4_bond_length_Å": 0.974}, "ωB97M-V_levels_eV": {"highest filled": -10.769, "lowest empty": 0.953}, "ωB97M-V_dipole_D": 14.48, "ωB97M-V_SMD_solvation_energy_kJ_per_mol": -156.5, "CCSD_T1_diagnostic": 0.0146, "B3LYP-D4_zero_point_energy_kJ_per_mol": 175.7, "symmetry_number": 1, "searched": {"relaxations by the learned potential": 660, "constitutions ranked by DFT": 38, "forms that DFT began to relax": 18}, "other_forms": [{"form": "[As(H₂PO₄)(OH)₂(H₂O)]", "spin": "singlet", "shape": "seesaw", "donors": {"phosphoryl O of H₂PO₄": 1, "OH": 2, "H₂O": 1}, "the_ligands'_movable_protons_are_on": {"phosphoryl O": 2}, "free_energy_above_it_with_no_outer_waters_kJ_per_mol": {"ωB97M-V": 15.6, "PBE0-D3(BJ)": 15.5, "r²SCAN-D4": 13.4, "LC-ωPBE-D3(BJ)": 18.3}}], "its_clusters_with_outer_waters": [{"hydrogen_bonds_given_to_the_outer_waters": 3, "hydrogen_bonds_taken_from_them": 5, "ωB97M-V_charge_on_them_e": 0.08, "B3LYP-D4_bonds_to_the_centre_Å": {"phosphoryl O of H₂PO₄": [1.907], "OH": [1.782, 1.803]}, "ωB97M-V_chemical_potential_less_that_with_no_outer_waters_kJ_per_mol": -5.6}]}, {"species": "H₃PO₄", "spin": "singlet", "the_ligands'_movable_protons_are_on": {"phosphoryl O": 3}, "most_positive_proton": {"on": "O", "ωB97M-V_charge_e": 0.447, "B3LYP-D4_bond_length_Å": 0.974}, "ωB97M-V_most_negative_donor's_charge_e": -1.07, "ωB97M-V_levels_eV": {"highest filled": -11.411, "lowest empty": 0.732}, "ωB97M-V_dipole_D": 5.22, "ωB97M-V_SMD_solvation_energy_kJ_per_mol": -77.8, "CCSD_T1_diagnostic": 0.0125, "B3LYP-D4_zero_point_energy_kJ_per_mol": 125.3, "symmetry_number": 1, "searched": {"relaxations by the learned potential": 176, "constitutions ranked by DFT": 1, "forms that DFT began to relax": 5}, "its_clusters_with_outer_waters": [{"hydrogen_bonds_given_to_the_outer_waters": 3, "hydrogen_bonds_taken_from_them": 3, "ωB97M-V_charge_on_them_e": 0.23, "ωB97M-V_chemical_potential_less_that_with_no_outer_waters_kJ_per_mol": -22.8}, {"hydrogen_bonds_given_to_the_outer_waters": 3, "hydrogen_bonds_taken_from_them": 5, "ωB97M-V_charge_on_them_e": 0.2, "ωB97M-V_chemical_potential_less_that_with_no_outer_waters_kJ_per_mol": -31.6}, {"hydrogen_bonds_given_to_the_outer_waters": 3, "hydrogen_bonds_taken_from_them": 4, "ωB97M-V_charge_on_them_e": 0.23, "ωB97M-V_chemical_potential_less_that_with_no_outer_waters_kJ_per_mol": -32.0}]}, {"species": "[As(H₂PO₄)₂(OH)]", "spin": "singlet", "coordination_number": 3, "shape": "trigonal pyramidal", "bonds_to_the_centre": [{"donor": "phosphoryl O of H₂PO₄", "B3LYP-D4_lengths_Å": [1.87, 1.872], "ωB97M-V_bond_orders": [0.68, 0.66]}, {"donor": "OH", "B3LYP-D4_lengths_Å": [1.772], "ωB97M-V_bond_orders": [0.9]}], "ωB97M-V_charges_e": {"As": 1.48, "H₂PO₄, on average": -0.53, "OH": -0.42}, "the_ligands'_movable_protons_are_on": {"phosphoryl O": 4}, "most_positive_proton": {"on": "O", "ωB97M-V_charge_e": 0.453, "B3LYP-D4_bond_length_Å": 0.975}, "ωB97M-V_levels_eV": {"highest filled": -11.258, "lowest empty": 0.809}, "ωB97M-V_dipole_D": 7.37, "ωB97M-V_SMD_solvation_energy_kJ_per_mol": -105.4, "CCSD_T1_diagnostic": 0.014, "B3LYP-D4_zero_point_energy_kJ_per_mol": 240.7, "symmetry_number": 1, "searched": {"relaxations by the learned potential": 308, "constitutions ranked by DFT": 20, "forms that DFT began to relax": 9}, "other_forms": [{"form": "[As(H₂PO₄)₂(OH)(H₂O)]", "spin": "singlet", "shape": "seesaw", "donors": {"phosphoryl O of H₂PO₄": 2, "OH": 1, "H₂O": 1}, "the_ligands'_movable_protons_are_on": {"phosphoryl O": 4}, "free_energy_above_it_with_no_outer_waters_kJ_per_mol": {"ωB97M-V": 18.9, "PBE0-D3(BJ)": 18.2, "r²SCAN-D4": 13.8, "LC-ωPBE-D3(BJ)": 23.5}}], "B3LYP-D4_harmonic_wavenumbers_cm⁻¹": "64 95 100 118 152 163 180 216 230 255 284 290 303 347 373 398 406 459 466 495 507 531 543 560 645 759 781 875 885 897 934 940 949 991 996 1034 1149 1177 1215 1262 3014 3207 3545 3722 3725", "B3LYP-D4_atoms_Å": "As 0.000 0.000 0.000; O -0.305 -1.007 1.549; P -0.385 -0.805 3.099; O -1.486 0.284 3.390; O -0.974 -2.137 3.686; O 0.929 -0.505 3.724; O 1.206 1.197 0.782; P 1.037 2.284 1.905; O 1.651 3.629 1.384; O 1.962 1.835 3.087; O -0.395 2.477 2.269; O -1.442 1.029 0.062; H -1.817 -2.442 3.304; H 1.691 0.929 3.440; H -1.214 1.192 3.075; H -1.425 1.648 0.825; H 2.592 3.615 1.129", "its_clusters_with_outer_waters": [{"hydrogen_bonds_given_to_the_outer_waters": 3, "hydrogen_bonds_taken_from_them": 5, "ωB97M-V_charge_on_them_e": 0.25, "B3LYP-D4_bonds_to_the_centre_Å": {"phosphoryl O of H₂PO₄": [1.86, 1.873], "OH": [1.773]}, "ωB97M-V_chemical_potential_less_that_with_no_outer_waters_kJ_per_mol": -29.7}], "the_first_cluster's_B3LYP-D4_atoms_Å": "As 0.000 0.000 0.000; O -0.836 -1.117 1.250; P -1.533 -0.970 2.646; O -2.626 0.133 2.451; O -2.207 -2.326 2.945; O -0.552 -0.581 3.723; O 0.932 1.053 1.217; P 0.541 2.298 2.106; O 1.699 3.322 2.031; O 0.536 1.756 3.587; O -0.760 2.888 1.680; O -1.333 1.124 -0.323; H -3.295 -2.372 2.875; H 0.083 0.849 3.686; H -2.927 0.649 3.305; H -1.389 1.827 0.374; H 2.656 3.023 2.319; O 1.661 -1.395 5.252; H 0.887 -1.251 4.668; H 2.274 -0.667 5.010; O 2.920 1.654 7.400; H 2.596 2.549 7.582; H 2.148 1.060 7.567; O -2.484 3.821 3.609; H -3.155 4.370 3.175; H -1.877 3.531 2.887; O -4.665 -2.379 2.812; H -4.936 -1.799 3.580; H -4.855 -1.832 2.010; O 4.015 2.638 2.785; H 3.823 2.015 3.535; H 4.479 2.111 2.116; O 0.836 -0.158 7.545; H 1.143 -0.707 6.775; H 0.832 -0.757 8.308; O -1.602 0.068 6.189; H -1.207 -0.231 5.339; H -0.836 0.103 6.805; O -3.513 -1.772 6.808; H -3.181 -2.645 6.551; H -2.765 -1.147 6.622; O -5.221 -0.771 4.896; H -4.661 -1.167 5.609; H -4.774 0.074 4.696; O -3.350 1.433 4.495; H -3.091 2.360 4.243; H -2.749 1.164 5.225; O 3.032 1.044 4.722; H 3.071 1.339 5.666; H 2.155 1.343 4.407; O -4.722 -0.614 0.704; H -4.007 -0.159 1.194; H -5.452 0.023 0.672"}], "run_times": ["a search by a learned potential (OrbMol-v2, with a cheap continuum), with single points by B3LYP-D4 in C-PCM water in PySCF (15 atoms): 98 s on 16 vCPUs (Intel Xeon).", "relaxation of the likeliest forms by B3LYP-D4 in C-PCM water, in PySCF, 4 runs (15 to 20 atoms): 179 to 1,308 s each on 8 vCPUs (AMD EPYC, Intel Xeon).", "a search by a learned potential (OrbMol-v2, with a cheap continuum), with single points and forces by B3LYP-D4 in C-PCM water in PySCF, 3 runs (15 to 20 atoms): 178 to 491 s each on 16 vCPUs (AMD EPYC, Intel Xeon).", "a search by a learned potential (OrbMol-v2, with a cheap continuum), with single points by B3LYP-D4 in C-PCM water in PySCF, 2 runs (3 to 8 atoms): 18 to 64 s each on 8 vCPUs (AMD EPYC).", "relaxation of the likeliest forms by B3LYP-D4 in C-PCM water, in PySCF, 2 runs (3 to 8 atoms): 17 to 136 s each on 4 vCPUs (AMD EPYC).", "vibrations by B3LYP-D4 in C-PCM water, in PySCF, 2 runs (3 to 8 atoms): 5 to 113 s each on 4 vCPUs (AMD EPYC).", "def2-TZVPD single points in PySCF, in four functionals in SMD water, and in ωB97M-V also in C-PCM and a vacuum, 12 runs (3 to 20 atoms): 11 to 1,018 s each on 4 vCPUs (AMD EPYC, Intel Xeon).", "vibrations by B3LYP-D4 in C-PCM water, in PySCF, 4 runs (12 to 20 atoms): 118 to 743 s each on 16 vCPUs (AMD EPYC, Intel Xeon).", "a search of outer waters by a learned potential (OrbMol-v2, with a cheap continuum), 7 runs (44 to 56 atoms): 526 to 1,049 s each on 32 vCPUs (AMD EPYC, Intel Xeon).", "relaxation with outer waters by B3LYP-D4 in C-PCM water, in PySCF, 6 runs (44 to 53 atoms): 554 to 2,582 s each on 16 vCPUs (AMD EPYC, Intel Xeon).", "def2-TZVPD single points in PySCF, in three functionals in SMD water, 5 runs (44 to 51 atoms): 518 to 973 s each on 16 vCPUs (AMD EPYC, Intel Xeon).", "vibrations with outer waters by B3LYP-D4 in C-PCM water, in PySCF, 8 runs (44 to 53 atoms): 1,288 to 2,022 s each on 32 vCPUs (AMD EPYC, Intel Xeon).", "def2-TZVPD single points in PySCF, in three functionals in SMD water, 2 runs (53 to 56 atoms): 854 to 894 s each on 32 vCPUs (AMD EPYC, Intel Xeon).", "relaxation with outer waters by B3LYP-D4 in C-PCM water, in PySCF (56 atoms): 773 s on 32 vCPUs (AMD EPYC)."]}